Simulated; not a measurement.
{"reaction": "[Co(H₂O)₆]²⁺ + C₆H₅O₇³⁻ ⇌ [Co(C₆H₅O₇)(H₂O)₃]⁻ + 3 H₂O", "what": "Binding of C₆H₅O₇³⁻, to give Co(II) with 1 × citrate, at a net charge of −1", "ligand": {"name": "citrate", "as_a_neutral_molecule": "C₆H₈O₇", "SMILES_without_its_movable_protons,_and_with_its_donors_numbered": "[O-:1]C(CC([O-:4])=[O:5])(CC([O-:6])=[O:7])C([O-:2])=[O:3]"}, "about": "An equilibrium in water at 25 °C and infinite dilution, of the sort that decides what wet etches, cleans and polishes dissolve and keep in solution. A complex here has one central atom, and is given in its lowest form found, with whatever number of bound waters that has. Ions and ligands are crossed to fill series, so many of these species would really precipitate, polymerise or react further, or form too slowly to be seen, and none of that is considered.", "series": ["Binding of C₆H₅O₇³⁻, to give M(II) with 1 × citrate, at a net charge of −1", "Binding of L, with a charge of −3, to give Co(II) with 1 × L, at a net charge of −1", "Binding of C₆H₅O₇³⁻, to give Co(II) with n × citrate, at a net charge of +2 − 3n"], "method": {"solvent": "There are two models of the water, both inside a continuum. The fuller one gives each solute 12 explicit outer waters, beyond any that are bound to its centre. The other has no outer waters. The continuum has no hydrogen bonds, and hydrates small or highly charged ions too weakly, so without outer waters a reaction that neutralises charge is often too favourable by many powers of ten.", "structures": "The learned potential OrbMol-v2, with a cheap continuum and corrections from DFT, searched the number of bound waters, the donors, the protons' places, the shape and the conformation. The lowest forms were then relaxed in B3LYP-D4 by PySCF, in C-PCM water with SMD's radii, with def2-SVP on H to F, def2-TZVP on heavier atoms (less the main groups' f functions), and diffuse functions on N, chalcogens and halogens. They were ranked by their free energy in ωB97M-V, the main method, less 8 kJ/mol for each bound water, which is our estimate of its gain from outer waters. The lowest was given outer waters, as were any close second and any likely form with one or two more bound waters, which may last only among outer ones. The lowest of those was then taken, by that method and the potential's vibrations, or by DFT's own where those were in doubt. It's used in every method. The model with no outer waters uses the form from which that cluster was begun, which needn't be its own lowest. Except under its clusters, a species is described below as it is with no outer waters.", "outer_waters": "The learned potential searched about 250 arrangements of the outer waters on that form, and B3LYP-D4 relaxed the whole of the likeliest cluster in which the solute keeps its protons and ligands. Its vibrations are from one-sided differences of DFT's forces, less the potential's estimate of their anharmonic error. A solute X has the chemical potential of X(H₂O)₁₂, less that of (H₂O)₁₂ at a twelfth of the liquid's concentration. One minimum so stands for the liquid's many arrangements. Bound waters may come off as it relaxes, which leaves more than 12 outer ones, and those further ones are subtracted at water's own chemical potential. The solute's conformation isn't searched again among the waters, so it may keep an inner hydrogen bond that they would really open. A free ligand, or an ion with only water's ligands, usually has the mean of two or three independent searches. Any CCSD(T) value with outer waters is ωB97M-V's, plus what CCSD(T) changes in the reaction without them, in which each proton is for this counted as H₃O⁺ less H₂O. There is none if a species has another form among the waters.", "free_energies": "All methods share the terms for nuclear motion: a rigid rotor with B3LYP-D4's unscaled harmonic vibrations, from differences of its forces, with Grimme's free-rotor entropy for modes under about 100 cm⁻¹. Small imaginary wavenumbers, which waters' nearly free turns often give, count as real. The terms include the spin's multiplicity and the symmetry number, which for a complex and its clusters is that of its donors on the nearest ideal polyhedron, halved if it's chiral and its ligand isn't. A linear complex has the whole molecule's, if that is larger. Other forms, conformers and orbital degeneracy aren't counted. Solutes are at 1 mol/L, and water is the pure liquid.", "stand_ins": "So it searched again, with a closed-shell element standing in for the centre, for the forms and outer waters of [Co(C₆H₅O₇)(H₂O)₃]⁻. DFT relaxed both results with the real element, and the second was taken if it was clearly lower or a new form.", "energies": "Final energies are single points by PySCF, in the def2-TZVPD basis with density fitting, in SMD's continuum of water at 25 °C, with SMD18's radii for Br and I and at least 2 Å for each metal. Elements past Kr have def2's scalar-relativistic core potentials, and there is no other relativity, no spin–orbit coupling and no counterpoise correction. The second continuum is C-PCM, with 1.2 times the van der Waals radii (1.32 Å for H, and at least 2.4 Å for metals) and no surface tensions. The values in a vacuum are on the same structures. There most ions with two or more negative charges don't bind their last electrons, which only the basis holds in. Open shells are unrestricted. Several fillings of the centre's open shell were tried where its levels lie close.", "water": "With outer waters, a water molecule's chemical potential is the step from (H₂O)₁₂ to (H₂O)₁₃, by the means of about 16 searches of each. Without them, it's that of one molecule in the continuum, at 55.34 mol/L.", "properties": "Charges, spins and Wiberg's bond orders are of ωB97M-V's orbitals in SMD, in intrinsic atomic orbitals that are built on the free atoms' Hartree–Fock orbitals. The frontier levels are that calculation's too, where the lowest empty one is often a diffuse state, and the dipole is about the centre of mass.", "tests": "Of 464 species that were searched again with twice the starts, 13 came out over 14 kJ/mol lower with outer waters, which is 2.5 powers of ten in a constant, and 13 as much higher. The largest fall was 25 kJ/mol. Of 925 searches of outer waters on ions that had several, 1 ended over 25 kJ/mol above their middle one, or the lower of two. Such a stray is left out, but wouldn't be noticed in a complex with a ligand, which nearly always has only one. In 189 reactions with no outer waters, ωB97M-V/def2-QZVPPD was 2.9 kJ/mol from the main method on average (4.2% of their free energies' mean size). In 189 reactions with no outer waters, ωB97M-V by Psi4 was 0.9 kJ/mol from the main method on average (1.3% of their free energies' mean size).", "runs": "The runs below include those on rival forms, whose warnings needn't apply to the forms that are used."}, "results": [{"model": "with 12 outer waters", "equation": "[Co(H₂O)₆]²⁺ + C₆H₅O₇³⁻ ⇌ [Co(C₆H₅O₇)(H₂O)₃]⁻ + 3 H₂O", "known_error": "Against 553 binding constants that were measured, or follow from measured constants, ωB97M-V's values with 12 outer waters were 2.5 powers of ten off on average (50% of their mean size), with a mean error of +1.8. The other methods' average misses were: PBE0-D3(BJ) 3.3, r²SCAN-D4 2.9, CCSD(T) 2.5 (on 131). Between like-charged cases that differ only in the ion or the ligand, the 2741 changes were off by 67% of their measured mean size, and 92% of the 1754 of a power of ten or more had the right sign. Within one oxidation state, the 2708 changes were off by 67% of their measured mean size, and 92% of the 1736 of a power of ten or more had the right sign. The check of ωB97M-V, whose marks were 2 powers of ten, 50% and 85%, was missed. For the 80 with a ligand that we class, like this one, as binding by three or more donors, the mean error was +6.2, with a standard deviation of 4.0. For the 16 with this case's charges, the mean error was +4.6, with a standard deviation of 1.6. For the 52 with this ion, the mean error was +2.8, with a standard deviation of 2.4. For the 14 with this ligand, the mean error was +4.2, with a standard deviation of 1.5.", "scatter": "Independent searches of one solute's outer waters scatter by about 6 kJ/mol, which here is a standard deviation of about 1.3 in the value.", "log₁₀ K of binding": {"ωB97M-V": 11.1, "PBE0-D3(BJ)": 14.0, "r²SCAN-D4": 13.7}, "agreement": "The 3 methods agree in sign, and span 2.9, or 26% of ωB97M-V's value. They share the structures and the model of the water, whose errors aren't in that spread."}, {"model": "with no outer waters", "equation": "[Co(H₂O)₆]²⁺ + C₆H₅O₇³⁻ ⇌ [Co(C₆H₅O₇)(H₂O)₃]⁻ + 3 H₂O", "known_error": "Against 553 binding constants that were measured, or follow from measured constants, ωB97M-V's values with no outer waters were 9.3 powers of ten off on average (185% of their mean size), with a mean error of +9.3. The other methods' average misses were: PBE0-D3(BJ) 10.0, r²SCAN-D4 10.1, LC-ωPBE-D3(BJ) 10.4, CCSD(T) 9.1 (on 188). Between like-charged cases that differ only in the ion or the ligand, the 2741 changes were off by 121% of their measured mean size, and 93% of the 1754 of a power of ten or more had the right sign. Within one oxidation state, the 2708 changes were off by 120% of their measured mean size, and 93% of the 1736 of a power of ten or more had the right sign. The check of ωB97M-V, whose marks were 2 powers of ten, 50% and 85%, was missed. For the 80 with a ligand that we class, like this one, as binding by three or more donors, the mean error was +16.8, with a standard deviation of 9.9. For the 16 with this case's charges, the mean error was +13.9, with a standard deviation of 3.7. For the 52 with this ion, the mean error was +7.8, with a standard deviation of 5.1. For the 14 with this ligand, the mean error was +14.1, with a standard deviation of 5.5.", "log₁₀ K of binding": {"ωB97M-V": 20.8, "PBE0-D3(BJ)": 21.6, "r²SCAN-D4": 21.7, "LC-ωPBE-D3(BJ)": 22.4}, "agreement": "The 4 methods agree in sign, and span 1.6, or 8% of ωB97M-V's value. They share the structures and the model of the water, whose errors aren't in that spread.", "in_another_continuum": {"ωB97M-V in C-PCM": 29.8}}], "free_energy's_parts_kJ_per_mol": {"ωB97M-V energy in a vacuum": -2081.6, "ωB97M-V SMD solvation": 2000.4, "B3LYP-D4 nuclear motion, with spin and symmetry": -37.3, "total with no outer waters": -118.6, "ωB97M-V change to the model with outer waters": 55.0, "total with 12 outer waters": -63.6}, "species": [{"species": "[Co(H₂O)₆]²⁺", "spin": "quartet", "spins_tried": ["quartet"], "ωB97M-V_⟨S²⟩": 3.754, "coordination_number": 6, "shape": "octahedral", "bonds_to_the_centre": [{"donor": "H₂O", "B3LYP-D4_lengths_Å": [2.112, 2.113, 2.113, 2.126, 2.126, 2.126], "ωB97M-V_bond_orders": [0.16, 0.16, 0.16, 0.16, 0.16, 0.16]}], "ωB97M-V_charges_e": {"Co": 1.44, "H₂O, on average": 0.09}, "ωB97M-V_spin_on_the_centre": 2.8, "most_positive_proton": {"on": "O", "ωB97M-V_charge_e": 0.436, "B3LYP-D4_bond_length_Å": 0.971}, "ωB97M-V_levels_eV": {"highest filled": -10.672, "lowest empty": 0.311}, "ωB97M-V_dipole_D": 8.37, "ωB97M-V_SMD_solvation_energy_kJ_per_mol": -928.8, "B3LYP-D4_zero_point_energy_kJ_per_mol": 384.8, "B3LYP-D4_symmetric_stretch_of_the_bonds_to_the_centre_cm⁻¹": 346, "symmetry_number": 24, "searched": {"relaxations by the learned potential": 396, "constitutions ranked by DFT": 13, "forms that DFT began to relax": 12}, "other_forms": [{"form": "[Co(H₂O)₅]²⁺", "spin": "quartet", "shape": "trigonal bipyramidal", "donors": {"H₂O": 5}, "free_energy_above_it_with_no_outer_waters_kJ_per_mol": {"ωB97M-V": 27.5, "PBE0-D3(BJ)": 23.6, "r²SCAN-D4": 29.8, "LC-ωPBE-D3(BJ)": 21.7}}], "its_clusters_with_outer_waters": [{"hydrogen_bonds_given_to_the_outer_waters": 12, "hydrogen_bonds_taken_from_them": 6, "ωB97M-V_charge_on_them_e": 0.52, "B3LYP-D4_bonds_to_the_centre_Å": {"H₂O": [2.138, 2.142, 2.143, 2.153, 2.156, 2.156]}, "ωB97M-V_chemical_potential_less_that_with_no_outer_waters_kJ_per_mol": -12.3}, {"hydrogen_bonds_given_to_the_outer_waters": 12, "hydrogen_bonds_taken_from_them": 3, "ωB97M-V_charge_on_them_e": 0.63, "B3LYP-D4_bonds_to_the_centre_Å": {"H₂O": [2.072, 2.134, 2.137, 2.148, 2.15, 2.172]}, "ωB97M-V_chemical_potential_less_that_with_no_outer_waters_kJ_per_mol": -23.4}, {"hydrogen_bonds_given_to_the_outer_waters": 12, "hydrogen_bonds_taken_from_them": 4, "ωB97M-V_charge_on_them_e": 0.59, "B3LYP-D4_bonds_to_the_centre_Å": {"H₂O": [2.073, 2.13, 2.151, 2.156, 2.162, 2.167]}, "ωB97M-V_chemical_potential_less_that_with_no_outer_waters_kJ_per_mol": -14.9}]}, {"species": "C₆H₅O₇³⁻", "spin": "singlet", "the_ligands'_movable_protons_are_on": {"alcohol O": 1}, "most_positive_proton": {"on": "O", "ωB97M-V_charge_e": 0.385, "B3LYP-D4_bond_length_Å": 0.98}, "ωB97M-V_most_negative_donor's_charge_e": -0.79, "ωB97M-V_levels_eV": {"highest filled": -9.117, "lowest empty": 1.081}, "ωB97M-V_dipole_D": 4.81, "ωB97M-V_SMD_solvation_energy_kJ_per_mol": -1658.4, "B3LYP-D4_zero_point_energy_kJ_per_mol": 300.8, "symmetry_number": 1, "searched": {"relaxations by the learned potential": 264, "constitutions ranked by DFT": 3, "forms that DFT began to relax": 4}, "its_clusters_with_outer_waters": [{"hydrogen_bonds_given_to_the_outer_waters": 0, "hydrogen_bonds_taken_from_them": 10, "ωB97M-V_charge_on_them_e": -0.82, "ωB97M-V_chemical_potential_less_that_with_no_outer_waters_kJ_per_mol": -39.9}, {"hydrogen_bonds_given_to_the_outer_waters": 0, "hydrogen_bonds_taken_from_them": 12, "ωB97M-V_charge_on_them_e": -0.9, "ωB97M-V_chemical_potential_less_that_with_no_outer_waters_kJ_per_mol": -43.4}, {"hydrogen_bonds_given_to_the_outer_waters": 0, "hydrogen_bonds_taken_from_them": 12, "ωB97M-V_charge_on_them_e": -0.86, "ωB97M-V_chemical_potential_less_that_with_no_outer_waters_kJ_per_mol": -43.7}]}, {"species": "[Co(C₆H₅O₇)(H₂O)₃]⁻", "spin": "quartet", "spins_tried": ["quartet"], "ωB97M-V_⟨S²⟩": 3.755, "coordination_number": 6, "shape": "octahedral", "opposite_each_other": ["H₂O and alcohol OH of C₆H₅O₇", "H₂O and carboxyl O (like atom 2) of C₆H₅O₇", "H₂O and carboxyl O (like atom 4) of C₆H₅O₇"], "bonds_to_the_centre": [{"donor": "carboxyl O (like atom 4) of C₆H₅O₇", "B3LYP-D4_lengths_Å": [2.057], "ωB97M-V_bond_orders": [0.2]}, {"donor": "carboxyl O (like atom 2) of C₆H₅O₇", "B3LYP-D4_lengths_Å": [2.064], "ωB97M-V_bond_orders": [0.2]}, {"donor": "alcohol OH of C₆H₅O₇", "B3LYP-D4_lengths_Å": [2.113], "ωB97M-V_bond_orders": [0.15]}, {"donor": "H₂O", "B3LYP-D4_lengths_Å": [2.136, 2.143, 2.157], "ωB97M-V_bond_orders": [0.15, 0.15, 0.14]}], "ωB97M-V_charges_e": {"Co": 1.41, "C₆H₅O₇": -2.66, "H₂O, on average": 0.08}, "ωB97M-V_spin_on_the_centre": 2.78, "the_ligands'_movable_protons_are_on": {"alcohol O, bound to the centre": 1}, "most_positive_proton": {"on": "O", "ωB97M-V_charge_e": 0.433, "B3LYP-D4_bond_length_Å": 0.971}, "ωB97M-V_levels_eV": {"highest filled": -9.464, "lowest empty": 0.619}, "ωB97M-V_dipole_D": 27.42, "ωB97M-V_SMD_solvation_energy_kJ_per_mol": -494.5, "B3LYP-D4_zero_point_energy_kJ_per_mol": 499.6, "symmetry_number": 0.5, "searched": {"relaxations by the learned potential": 2156, "constitutions ranked by DFT": 224, "forms that DFT began to relax": 47}, "other_forms": [{"form": "[Co(C₆H₅O₇)(H₂O)₂]⁻", "spin": "quartet", "shape": "trigonal bipyramidal", "donors": {"alcohol OH of C₆H₅O₇": 1, "carboxyl O (like atom 4) of C₆H₅O₇": 1, "carboxyl O (like atom 2) of C₆H₅O₇": 1, "H₂O": 2}, "the_ligands'_movable_protons_are_on": {"alcohol O, bound to the centre": 1}, "free_energy_above_it_with_no_outer_waters_kJ_per_mol": {"ωB97M-V": 19.4, "PBE0-D3(BJ)": 13.3, "r²SCAN-D4": 17.4, "LC-ωPBE-D3(BJ)": 12.3}}], "B3LYP-D4_harmonic_wavenumbers_cm⁻¹": "33 47 54 62 67 75 78 98 104 113 121 129 133 140 174 195 216 225 247 275 288 307 316 323 333 374 392 396 403 414 469 522 529 535 544 544 577 622 685 733 751 830 845 890 914 946 956 998 1070 1093 1172 1198 1276 1306 1317 1377 1393 1397 1416 1423 1461 1577 1578 1579 1584 1605 1631 2947 3053 3056 3121 3150 3748 3750 3753 3825 3827 3829", "B3LYP-D4_atoms_Å": "Co 0.000 0.000 0.000; O -1.277 1.268 1.106; C -2.545 1.248 0.426; C -3.326 2.512 0.819; C -2.561 3.818 0.566; O -3.209 4.851 0.283; O -1.291 3.776 0.695; C -3.303 -0.011 0.862; C -2.643 -1.379 0.652; O -1.394 -1.463 0.381; O -3.371 -2.384 0.795; C -2.302 1.212 -1.116; O -1.140 0.843 -1.500; O -3.235 1.515 -1.878; H -4.293 2.537 0.303; H -3.531 2.463 1.902; H -4.286 -0.032 0.370; H -3.499 0.071 1.945; O 1.489 1.525 -0.331; O 1.148 -0.601 1.706; O 1.115 -1.294 -1.283; H 0.673 -1.206 2.299; H 2.241 1.519 0.283; H 1.447 -2.107 -0.870; H -0.998 2.238 1.042; H 1.122 2.423 -0.281; H 1.887 -0.886 -1.707; H 1.996 -1.036 1.519", "its_clusters_with_outer_waters": [{"hydrogen_bonds_given_to_the_outer_waters": 6, "hydrogen_bonds_taken_from_them": 9, "ωB97M-V_charge_on_them_e": -0.18, "B3LYP-D4_bonds_to_the_centre_Å": {"carboxyl O (like atom 2) of C₆H₅O₇": [2.084], "carboxyl O (like atom 4) of C₆H₅O₇": [2.117], "alcohol OH of C₆H₅O₇": [2.127], "H₂O": [2.125, 2.138, 2.153]}, "ωB97M-V_chemical_potential_less_that_with_no_outer_waters_kJ_per_mol": -31.3}], "the_first_cluster's_B3LYP-D4_atoms_Å": "Co 0.000 0.000 0.000; O -1.457 1.074 1.117; C -2.681 1.064 0.363; C -3.544 2.267 0.789; C -2.818 3.597 0.590; O -3.414 4.565 0.065; O -1.602 3.632 0.983; C -3.412 -0.246 0.666; C -2.652 -1.552 0.467; O -1.428 -1.558 0.125; O -3.294 -2.614 0.682; C -2.360 1.154 -1.159; O -1.157 0.855 -1.507; O -3.253 1.478 -1.949; H -4.494 2.261 0.243; H -3.765 2.160 1.864; H -4.333 -0.302 0.067; H -3.730 -0.229 1.720; O 1.429 1.609 0.049; O 1.025 -0.940 1.624; O 1.218 -1.025 -1.407; H 0.398 -1.372 2.270; H 1.936 1.616 0.899; H 1.793 -1.699 -0.985; H -1.229 2.047 1.208; H 1.103 2.534 -0.113; H 1.808 -0.400 -1.884; H 1.579 -1.677 1.272; O -0.177 -3.931 -0.447; H -0.662 -3.101 -0.210; H -0.186 -3.925 -1.433; O -0.284 -3.637 -3.204; H 0.610 -3.609 -3.577; H -0.631 -2.718 -3.310; O -1.628 6.364 -1.089; H -0.798 5.858 -1.104; H -2.264 5.754 -0.642; O 0.485 4.056 -0.684; H -0.341 3.966 -0.151; H 0.287 3.680 -1.571; O -1.396 -1.130 -3.496; H -1.236 -0.702 -4.350; H -1.248 -0.424 -2.828; O -0.665 -2.139 3.320; H -0.249 -2.406 4.153; H -0.990 -2.980 2.908; O -1.676 -4.358 2.037; H -1.022 -4.598 1.356; H -2.325 -3.813 1.528; O 2.558 1.175 2.482; H 3.502 0.955 2.494; H 2.092 0.316 2.348; O 0.213 2.636 -3.105; H 1.104 2.234 -3.056; H -0.352 1.974 -2.646; O 2.216 -2.963 0.247; H 2.946 -3.591 0.345; H 1.397 -3.487 0.020; O -5.836 -2.594 1.698; H -4.922 -2.596 1.321; H -6.066 -3.530 1.790; O 2.565 1.166 -2.399; H 2.392 1.436 -1.466; H 3.519 1.264 -2.538"}], "run_times": ["a search by a learned potential (OrbMol-v2, with a cheap continuum), with single points by B3LYP-D4 in C-PCM water in PySCF, 3 runs (3 to 22 atoms): 18 to 286 s each on 8 vCPUs (AMD EPYC).", "relaxation of the likeliest forms by B3LYP-D4 in C-PCM water, in PySCF, 3 runs (18 to 22 atoms): 375 to 1,046 s each on 8 vCPUs (AMD EPYC, Intel Xeon).", "a search by a learned potential (OrbMol-v2, with a cheap continuum), with single points and forces by B3LYP-D4 in C-PCM water in PySCF (22 atoms): 264 s on 8 vCPUs (AMD EPYC).", "relaxation of the likeliest forms by B3LYP-D4 in C-PCM water, in PySCF (3 atoms): 17 s on 4 vCPUs (AMD EPYC).", "vibrations by B3LYP-D4 in C-PCM water, in PySCF (3 atoms): 5 s on 4 vCPUs (AMD EPYC).", "def2-TZVPD single points in PySCF, in four functionals in SMD water, and in ωB97M-V also in C-PCM and a vacuum, 9 runs (3 to 19 atoms): 11 to 808 s each on 4 vCPUs (AMD EPYC).", "vibrations by B3LYP-D4 in C-PCM water, in PySCF, 5 runs (16 to 25 atoms): 251 to 1,631 s each on 16 vCPUs (AMD EPYC, Intel Xeon).", "a search of outer waters by a learned potential (OrbMol-v2, with a cheap continuum), 7 runs (54 to 64 atoms): 938 to 1,459 s each on 32 vCPUs (AMD EPYC).", "relaxation with outer waters by B3LYP-D4 in C-PCM water, in PySCF, 6 runs (54 to 55 atoms): 632 to 1,806 s each on 16 vCPUs (AMD EPYC, Intel Xeon).", "vibrations with outer waters by B3LYP-D4 in C-PCM water, in PySCF, 21 runs (54 to 64 atoms): 1,474 to 4,560 s each on 32 vCPUs (AMD EPYC, Intel Xeon).", "def2-TZVPD single points in PySCF, in three functionals in SMD water, 3 runs (55 atoms): 1,372 to 1,709 s each on 16 vCPUs (AMD EPYC).", "a search by a learned potential (OrbMol-v2, with a cheap continuum), with single points by B3LYP-D4 in C-PCM water in PySCF, 3 runs (18 to 34 atoms): 146 to 2,968 s each on 16 vCPUs (AMD EPYC, Intel Xeon).", "def2-TZVPD single points in PySCF, in three functionals in SMD water, 3 runs (54 atoms): 712 to 815 s each on 32 vCPUs (AMD EPYC).", "relaxation of the likeliest forms by B3LYP-D4 in C-PCM water, in PySCF, 8 runs (25 to 34 atoms): 494 to 3,834 s each on 16 vCPUs (AMD EPYC, Intel Xeon).", "a search by a learned potential (OrbMol-v2, with a cheap continuum), with single points and forces by B3LYP-D4 in C-PCM water in PySCF, 2 runs (34 atoms): 3,438 to 3,630 s each on 16 vCPUs (AMD EPYC).", "a search by a learned potential (OrbMol-v2, with a cheap continuum and a closed-shell stand-in for the centre), with single points by B3LYP-D4 in C-PCM water in PySCF (31 atoms): 2,062 s on 16 vCPUs (AMD EPYC).", "a search by a learned potential (OrbMol-v2, with a cheap continuum and a closed-shell stand-in for the centre), with single points and forces by B3LYP-D4 in C-PCM water in PySCF, 2 runs (31 to 34 atoms): 2,212 to 2,262 s each on 16 vCPUs (AMD EPYC, Intel Xeon).", "def2-TZVPD single points in PySCF, in four functionals in SMD water, and in ωB97M-V also in C-PCM and a vacuum, 11 runs (25 to 31 atoms): 1,374 to 2,886 s each on 8 vCPUs (AMD EPYC, Intel Xeon).", "def2-TZVPD single points in PySCF, in four functionals in SMD water, and in ωB97M-V also in C-PCM and a vacuum, 2 runs (34 atoms): 1,320 to 1,383 s each on 16 vCPUs (AMD EPYC).", "vibrations by B3LYP-D4 in C-PCM water, in PySCF (28 atoms): 1,519 s on 32 vCPUs (Intel Xeon).", "relaxation with outer waters by B3LYP-D4 in C-PCM water, in PySCF, 2 runs (64 atoms): 3,174 to 4,486 s each on 32 vCPUs (AMD EPYC).", "a search of outer waters by a learned potential (OrbMol-v2, with a cheap continuum), with a closed-shell stand-in for the centre (64 atoms): 2,123 s on 32 vCPUs (AMD EPYC).", "def2-TZVPD single points in PySCF, in three functionals in SMD water (64 atoms): 1,755 s on 60 vCPUs (AMD EPYC)."]}